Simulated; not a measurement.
{"formula": "Dy4CrGa12", "space_group": "Im-3m", "property": "plasma frequency and Fermi velocity", "method": {"name": "r²SCAN", "program": "Our DFT code and BoltzTraP2 26.3.1", "known_error": "In our tests on 28 metals, its plasma frequencies missed the measured ones by 13% in the median and were mostly too high, most of all in the magnets Fe and FeSn, at 1.7 and 2.6 times the measured."}, "notes": ["BoltzTraP2 interpolated the bands from 444 irreducible k-points. The sums over the Fermi surface are at 300 K, without spin–orbit coupling. The plasma frequency is Drude's, unscreened. All electrons are taken to have one mean free path λ, which isn't calculated. Correlations that make electrons heavier are left out.", "These are the figures of the magnetic order that is given, and can change much with that order.", "The remaining notes are on the crystal's structure and ground state.", "Dy is calculated as trivalent, with its 4f electrons held in the core, so their moment and levels are left out. Its PAW file is pslibrary's, regenerated with an added f projector that was set by agreement with VASP.", "r²SCAN puts the magnetic metals Cr, Fe and Co too low in energy beside many of their compounds, so one that has been made can seem unstable, most of all where that element is among its competing phases.", "r²SCAN can give a metal moments that are too large, or that the real one lacks, and can choose the wrong order."], "caution": "The crystal's structure or ground state is in some doubt; see the notes after the results.", "structure": {"cell": {"a": 8.586}, "sites": [["Dy", "8c", 0.25, 0.25, 0.25], ["Cr", "2a", 0, 0, 0], ["Ga", "12d", 0.25, 0, 0.5], ["Ga", "12e", 0.2991, 0, 0]], "relaxed_in": "r²SCAN", "starting_structure": "a measured one from the Crystallography Open Database"}, "values": {"plasma_frequency_eV": 3.98, "rms_fermi_velocity_1e5_m_per_s": 6.09, "resistivity_times_mean_free_path_1e-16_ohm_m2": 20.4, "spin_polarisation_of_current_percent": -3}, "ground_state": {"method": "r²SCAN", "program": "our DFT code", "energy_above_hull_meV_per_atom": 19, "magnetic_order_without_4f_moments": "ferromagnetic", "kind_of_order_is_decided_in_this_method": false}, "notes_on_the_results": {"notes": ["The mean plasma frequency is 2.77 eV for the majority spin and 2.86 eV for the minority spin, which add in squares. In these sums the two spins have 0.12 and 0.18 states per eV and atom, with root-mean-square velocities of 6.71 and 5.64 × 10⁵ m/s. With one relaxation time, the current's spin polarisation is 3%, in favour of the minority spin.", "The remaining notes are on the crystal's structure and ground state.", "The magnetic order is undecided, since the lowest states are too close to rank with confidence."]}, "run_times": {"this_property": ["Our DFT code, r²SCAN single point with band energies, 9 runs (17 atoms, 256 k-points, spin-polarised): from 15 s (bands at 20 k-points) to 98 s (bands at 320 k-points) on 16 vCPUs (AMD EPYC), summing to 8.3 min.", "BoltzTraP2, band interpolation and Boltzmann transport, 5 runs (17 atoms): from 9 s (12 bands, 20 irreducible k-points) to 13 s (14 bands, 444 irreducible k-points) on 4 vCPUs (AMD EPYC), summing to 51 s.", "Together these used 2.3 vCPU-hours."]}}